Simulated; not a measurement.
{"formula": "ZnVO3", "space_group": "Cmcm", "property": "magnetic ground state among collinear orders", "method": {"name": "r²SCAN+U (U = 1 eV on V)", "program": "dft", "known_error": "On oxides and halides with a U in our tests, it told rightly whether a magnet has a net moment or is an antiferromagnet in 158 of 184, missed measured ordered moments by 0.3 μB on average, and gave an order to 10 of 11 that really have none."}, "notes": ["The moments are spins alone, and a site's is that within a sphere whose radius is about 0.4 of its atom's shortest bond.", "A label such as O1 counts that element's sites, in the structure's order.", "A U can give moments to a compound with one d electron that really has none, as it does the metal SrVO₃, and VO₂, whose ions really pair."], "caution": "Some of these results are doubtful; see the notes after them.", "values": {"magnetic_order": "ferromagnetic", "kind_of_order_is_decided_in_this_method": false, "net_moment_μB_per_formula_unit": 1.0, "magnetisation_T": 0.17, "site_moments_μB": {"V": 0.73, "O1": -0.07}, "list_of_orders": [{"order": "spins opposed in none of the V–V pairs at 2.99 Å, half at 5.18 Å and all at 5.27 Å", "energy_meV_per_magnetic_atom": 0.0}, {"order": "parallel spins", "energy_meV_per_magnetic_atom": 0}, {"order": "spins opposed in none of the V–V pairs at 2.99 Å, all at 5.18 Å and none at 5.27 Å", "energy_meV_per_magnetic_atom": 0.9}, {"order": "spins opposed in 1/4 of the V–V pairs at 2.99 Å, half at 5.18 Å and all at 5.27 Å", "energy_meV_per_magnetic_atom": 2.1}, {"order": "spins opposed in all of the V–V pairs at 2.99 Å, half at 5.18 Å and all at 5.27 Å", "energy_meV_per_magnetic_atom": 8.8}]}, "structure": {"cell": {"a": 5.267, "b": 10.139, "c": 5.217}, "sites": [["Zn", "4c", 0, 0.0775, 0.25], ["V", "4c", 0, 0.4281, 0.25], ["O", "4c", 0, 0.2653, 0.25], ["O", "8e", 0.2639, 0, 0]], "relaxed_in": "r²SCAN+U (U = 1 eV on V)", "starting_structure": "a guess, made by putting other elements into another crystal's structure, and relaxing or resizing it with learned potentials"}, "ground_state": {"method": "r²SCAN+U", "program": "dft", "energy_above_hull_meV_per_atom": 5}, "notes_on_the_results": {"notes": ["By their coarse meshes of k-points, the list's energies can be several meV off.", "The magnetic order is undecided, since the lowest states are too close to rank with confidence. One of them has opposed spins and no net moment, and the values are for another.", "This is the lowest state found from 11 collinear starts. The list's distances and energies, per V, are from rougher runs with fewer k-points, on the structure relaxed from parallel spins. With the full k-points, and relaxed only where that promised a gain, the best other state lies within 0.1 meV per V of it. The gap depends on the order: in r²SCAN+U and on the same k-points, another state, with opposed spins and no net moment, has a gap that is 0.19 eV wider. In the rougher runs, an opposed order at +2.1 meV per V has a gap in r²SCAN+U that is 0.25 eV wider than parallel spins'. The list leaves out further states, from +4.4 up.", "The electrons with a U may settle in several states, and this is the lowest that a search found in this cell."]}}